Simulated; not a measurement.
{"formula": "Sr2Ni3CuP4", "space_group": "P-4m2", "property": "relaxed structure and formation energy", "method": {"name": "r²SCAN", "program": "dft", "known_error": "On compounds other than oxides and halides in our tests, it missed measured formation enthalpies by 0.06 eV per atom and volumes by 1.6% on average. Its competing phases and elements may have used any of our builds. Put on one zero, their energies agreed within 0.13 meV per atom in nine of ten, but about one magnetic run in fifty ended in another state."}, "notes": ["A learned potential took the relaxation's first steps, and DFT finished it. No distortion of lower symmetry was looked for, except any that an order of spins or orbitals brings, so the crystal may be unstable against one.", "The hull is built from a list of measured and predicted phases of these elements, in the same method. Most of those were relaxed by a learned potential and then loosely by DFT, which in a few left the potential's cell as it was.", "In our tests the cohesive energies of 22 transition metals missed by 0.4 eV per atom on average, and a compound carries its elements' errors in proportion.", "The states at the Fermi level are averaged over about 0.1 eV.", "A label such as Ni1 counts that element's sites, in the structure's order.", "Our list of phases has no other structure of this formula, so none was compared."], "values": {"formation_energy_eV_per_atom": -0.778, "energy_above_hull_meV_per_atom": 56, "cohesive_energy_eV_per_atom": 4.28, "band_gap_eV": 0.0, "states_at_fermi_level_per_eV_per_atom": 0.47, "unenhanced_sommerfeld_coefficient_mJ_per_K2_per_mol_of_atoms": 1.12, "density_g_per_cm3": 5.7, "volume_Å3_per_atom": 15.71, "magnetic_order": "none", "dimensions_of_bonding": 3, "is_polar": false, "nearest_neighbours_Å": {"Ni–P": 2.29, "Cu–P": 2.39, "Sr–P": 3.1}, "neighbours": {"Sr": "8 P at 3.10 Å [1 more P at 3.65 Å]", "Ni1": "4 P at 2.39 Å and 4 Cu at 2.88 Å [NiP₄ tetrahedron, angles 106 to 117°]", "Ni2": "5 P (4 at 2.29 and 1 at 2.43 Å) [distorted NiP₅ square pyramid]", "Cu": "4 P at 2.39 Å and 4 Ni at 2.88 Å [CuP₄ tetrahedron, angles 106 to 117°]", "P1 and P2": "4 Ni at 2.29 Å and 4 Sr at 3.10 Å", "P3": "3 Ni (2 at 2.39 and 1 at 2.43 Å), 2 Cu at 2.39 Å and 4 Sr at 3.10 Å"}, "shortest_distances_of_other_pairs_Å": {"Sr–Ni": 3.14, "Sr–Cu": 3.14, "Ni–Ni": 3.56}, "lowest_mixture_of_other_formulas": [{"formula": "SrNi9P5", "space_group": "P6_3/mmc", "share_of_atoms": 0.42, "formation_energy_eV_per_atom": -0.701, "structure_is_from": "the Materials Project"}, {"formula": "SrCuP", "space_group": "P6_3/mmc", "share_of_atoms": 0.3, "formation_energy_eV_per_atom": -0.958, "structure_is_from": "the Materials Project"}, {"formula": "SrNi2P4", "space_group": "Fddd", "share_of_atoms": 0.168, "formation_energy_eV_per_atom": -0.732, "structure_is_from": "the Materials Project"}, {"formula": "Sr3P4", "space_group": "Fdd2", "share_of_atoms": 0.112, "formation_energy_eV_per_atom": -1.147, "structure_is_from": "the Materials Project"}], "energy_above_that_mixture_meV_per_atom": 56}, "structure": {"cell": {"a": 4.075, "c": 9.455}, "sites": [["Sr", "2g", 0, 0.5, 0.2531], ["Ni", "1a", 0, 0, 0], ["Ni", "2g", 0, 0.5, 0.6105], ["Cu", "1b", 0.5, 0.5, 0], ["P", "1c", 0.5, 0.5, 0.5], ["P", "1d", 0, 0, 0.5], ["P", "2g", 0, 0.5, 0.867]], "relaxed_in": "r²SCAN", "before_relaxation": {"source": "a calculated one from the Alexandria database", "space_group": "P-4m2", "cell": {"a": 4.11, "c": 9.456}, "sites": [["Sr", "2g", 0, 0.5, 0.253], ["Ni", "1a", 0, 0, 0], ["Ni", "2g", 0, 0.5, 0.6109], ["Cu", "1b", 0.5, 0.5, 0], ["P", "1c", 0.5, 0.5, 0.5], ["P", "1d", 0, 0, 0.5], ["P", "2g", 0, 0.5, 0.8665]]}}, "notes_on_the_results": {"notes": ["Through its 8 P, Sr shares faces with 4 Sr and 5 Ni, edges with 4 Sr, 2 Ni and 2 Cu, and corners with 4 Sr, 8 Ni and 4 Cu. Through its 4 P, Ni1 shares edges with 4 Sr and 4 Cu, and corners with 8 Sr and 8 Ni (Ni–P–Ni 117 to 122°). Through its 5 P, Ni2 shares faces with 5 Sr, edges with 4 Ni, and corners with 4 Sr, 6 Ni (Ni–P–Ni 122 to 126°) and 2 Cu. Through its 4 P, Cu shares edges with 4 Sr and 4 Ni, and corners with 8 Sr, 4 Ni and 4 Cu (Cu–P–Cu 117°).", "The formation energy is relative to fcc Sr (ferromagnetic in r²SCAN, unlike the real metal; the moments lower that metal by about 8 meV per Sr atom), ferromagnetic fcc Ni, fcc Cu and black P (measured enthalpies usually start from red P or else from white P, which lies higher).", "No lower state came from starting with parallel or opposed spins."]}, "run_times": {"relaxation_and_ground_state": ["The learned potential PET-OMat, first guess at the structure, which DFT may not use (10 atoms): 8 s on 4 vCPUs (Intel Xeon).", "r²SCAN single point, 10 runs: from 8 s (10 atoms, 200 k-points, light settings) to 37 s (20 atoms, 98 k-points, spin-polarised, light settings) on 4 vCPUs, summing to 3.4 min.", "r²SCAN single point (20 atoms, 128 k-points, spin-polarised, light settings): 27 s on 16 vCPUs (AMD EPYC).", "r²SCAN relaxation (10 atoms, 256 k-points, 5 steps): 20 s on 4 vCPUs (AMD EPYC).", "r²SCAN single point with band energies (10 atoms, 294 k-points, bands at 148 k-points): 11 s on 16 vCPUs (AMD EPYC).", "Together these used 26 vCPU-minutes."]}}